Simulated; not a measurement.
{"property": "binding energies and charge levels of a defect pair", "host": "θ-Al₂O₃", "formula": "Al2O3", "space_group": "C2/m", "defect": "Hf on a site of Al next to Hf on a site of Al", "symbol": "Hf_Al–Hf_Al", "method": "The defects' values and the gaps are calculated by DFT, and not measured. The main ones are the hybrid HSE06's, with PBE0's and r²SCAN's beside them where those were obtained. The program is the DFT code, a plane-wave PAW code, at 420 eV, with one mean-value k-point in each supercell. In every functional the cell is held at r²SCAN's lattice, and the host's sites and the distances between them are r²SCAN's. At each charge r²SCAN relaxed many starts in the small cell (sites, bonds made or broken, spins and random moves), and the best of those in the main cell. HSE06 then relaxed the best few at the charges that might be stable, with further starts where a carrier might settle on one atom. PBE0, whose gap is wider, relaxed HSE06's lowest states again. Charged cells have Kumagai and Oba's correction (Phys. Rev. B 89, 195205), by our own code, with the static permittivity. Band edges are the perfect crystal's in the same functional, a hybrid's from a coarse mesh plus r²SCAN's change to a fine one, and they aren't shifted to the measured gap. As a check of the size, r²SCAN's lowest structures were relaxed again in the large cell. There is no spin–orbit coupling, dispersion term or vibrational energy. Each run's spin is collinear and fixed. Open shells with no net spin were tried only on dangling bonds in a covalent crystal, or where some moments had turned over by themselves. Holes on separate anions were mostly tried only with parallel spins, so their net spin is undecided.", "known_error": "Against 60 measured levels of pairs, most of them in Si and none a deep one in an oxide, this method's HSE06 missed by 0.09 eV on average and by at most 0.42, so close levels or spins may be in the wrong order, and 14 of the 60 came out metastable or at or beyond a band's edge. Against 18 measured binding energies HSE06 missed by 0.21 eV on average and by at most 0.74, nearly always binding too strongly. Other functionals' values weren't checked against measurements. Levels in wide-gap oxides and nitrides are probably less sure, since they move with the share of exact exchange. The large cell moved about 95% of r²SCAN's levels and bindings by 0.09 eV or less, though it tends to move a layered host's further. Searching 61 defects again, with three times the random moves, found a lower state in HSE06 for 5 of them, by 0.2 to 0.5 eV, and at 7 of 183 stable charges.", "definitions": "The two parts are nearest neighbours of their kinds of site, and an interstitial lies beside its partner or on an atom beside it. A binding energy is the separate parts' energy less the pair's, so it's positive where they attract. At a fixed charge the parts share it in the cheapest way that their counted states allow, which may leave a hole (h⁺) or an electron (e⁻) to the crystal. At a given Fermi level each has its own stable charge, and electrons come and go at that level. A neutral defect is the lowest of its neutral state and its charged ones with their carriers given to the crystal, at the band's edge or self-trapped. Each charge has the lowest sites, shape and spin that were found for it, so a level may join states on unlike sites. Levels are thermodynamic. Stable charges, structures and unlabelled values are HSE06's. A level at or just beyond an edge is of a localised state, and may lie inside the real gap, above all where HSE06's is too narrow. Another functional's values are for the same charges, from its own valence band, and may lie outside its own gap. They're left out where no such state was obtained in it, or its lowest isn't counted. A state isn't counted if a carrier has over 30% of its weight spread on the far half of the atoms, so shallow, hydrogen-like levels are missing, and such a donor or acceptor shows as charged across the gap. Nor is one in which the host breaks down at an extreme charge, by joining its anions with more holes than the parts bring or by further atoms leaving their sites, though most that have a milder charge's shape do count, as do most pairs with v_O at +2. Such states weren't searched in full. A state's energy is its cell's less the perfect cell's, with its electrons exchanged at the valence band's top and no reservoir for its atoms. Its nearest atoms are in Å from its middle. An atom's moment is the spin in its share of the cell, which can be a neighbour's dangling bond's. A small v is a vacancy.", "notes_with_values_in_HSE06_unless_they_name_another_method": ["Some of these results are doubtful; see the notes after them."], "band_gap_eV": {"HSE06": 6.57, "PBE0": 7.32, "r2SCAN": 5.55}, "binding_energies": {"at_fixed_charge": [{"reaction": "Hf_Al(+1) + Hf_Al(+1) → Hf_Al–Hf_Al(+2)", "binding_eV": {"HSE06": -0.4, "PBE0": -0.4, "r2SCAN": -0.38, "r2SCAN_in_the_large_cell": -0.35}}, {"reaction": "Hf_Al(0) + Hf_Al(+1) → Hf_Al–Hf_Al(+1)", "binding_eV": {"HSE06": 0.52, "PBE0": 0.52, "r2SCAN": 0.52, "r2SCAN_in_the_large_cell": 0.54}}, {"reaction": "Hf_Al(0) + Hf_Al(0) → Hf_Al–Hf_Al(0)", "binding_eV": {"HSE06": 0.95, "PBE0": 0.96, "r2SCAN": 0.9, "r2SCAN_in_the_large_cell": 0.91}}, {"reaction": "Hf_Al(-1) + Hf_Al(0) → Hf_Al–Hf_Al(-1)", "binding_eV": {"HSE06": 0.93, "PBE0": 0.93, "r2SCAN": 0.93, "r2SCAN_in_the_large_cell": 0.94}}, {"reaction": "Hf_Al(-1) + Hf_Al(-1) → Hf_Al–Hf_Al(-2)", "binding_eV": {"HSE06": 0.74, "PBE0": 0.74, "r2SCAN": 0.77, "r2SCAN_in_the_large_cell": 0.8}}], "by_fermi_level_in_HSE06": [{"fermi_level": "the valence band's top", "reaction": "Hf_Al(+1) + Hf_Al(+1) → Hf_Al–Hf_Al(+2)", "binding_eV": {"HSE06": -0.4}}, {"fermi_level": "mid-gap", "reaction": "Hf_Al(+1) + Hf_Al(+1) → Hf_Al–Hf_Al(+2)", "binding_eV": {"HSE06": -0.4}}, {"fermi_level": "the conduction band's bottom", "reaction": "Hf_Al(-1) + Hf_Al(-1) → Hf_Al–Hf_Al(-2)", "binding_eV": {"HSE06": 0.74}}], "between_neutral_defects_in_HSE06": {"binding_eV": {"HSE06": 0.95}, "with_their_carriers_in_the_crystal": []}}, "stable_charges_in_HSE06": [2, 1, 0, -1, -2], "charge_transition_levels": [{"transition": "(+2/+1)", "above_valence_band_eV": {"HSE06": 4.73, "PBE0": 5.13, "r2SCAN": 3.86, "r2SCAN_in_the_large_cell": 3.88}, "below_conduction_band_in_HSE06_eV": 1.84}, {"transition": "(+1/0)", "above_valence_band_eV": {"HSE06": 5.22, "PBE0": 5.61, "r2SCAN": 4.38, "r2SCAN_in_the_large_cell": 4.4}, "below_conduction_band_in_HSE06_eV": 1.34}, {"transition": "(0/-1)", "above_valence_band_eV": {"HSE06": 5.84, "PBE0": 6.24, "r2SCAN": 5.01, "r2SCAN_in_the_large_cell": 5.02}, "below_conduction_band_in_HSE06_eV": 0.73}, {"transition": "(-1/-2)", "above_valence_band_eV": {"HSE06": 6.01, "PBE0": 6.4, "r2SCAN": 5.19, "r2SCAN_in_the_large_cell": 5.18}, "below_conduction_band_in_HSE06_eV": 0.56}], "parts_alone": {"Hf_Al": {"stable_charges_in_HSE06": [1, 0, -1], "charge_transition_levels": [{"transition": "(+1/0)", "above_valence_band_eV": {"HSE06": 5.65, "PBE0": 6.05, "r2SCAN": 4.76, "r2SCAN_in_the_large_cell": 4.77}, "below_conduction_band_in_HSE06_eV": 0.91}, {"transition": "(0/-1)", "above_valence_band_eV": {"HSE06": 5.82, "PBE0": 6.21, "r2SCAN": 5.04, "r2SCAN_in_the_large_cell": 5.04}, "below_conduction_band_in_HSE06_eV": 0.75}]}}, "states": [{"method": "HSE06", "charge": 2, "stable_for_fermi_levels_eV": [0.0, 4.73], "net_spin_μB": 0, "structure": "One Hf lies on a 6-fold site of Al, with 6 O at 1.98 to 2.17 Å. One Hf lies on a 6-fold site of Al, with 6 O at 1.98 to 2.17 Å. Those two atoms are 3.27 Å apart.", "energy_eV": {"HSE06": -30374.16}, "of_which_Kumagai_Oba_correction_eV": 1.576, "nearest_atoms": ["Hf 0.90 0.75 1.13", "Hf -0.90 -0.75 -1.13", "O -0.51 -2.36 -2.23", "O 0.51 2.36 2.23", "O -2.88 -0.73 -1.38", "O 2.88 0.73 1.38", "O 0.51 -0.89 2.21", "O -0.51 0.89 -2.21", "O -1.08 0.79 0.38", "O 1.09 -0.79 -0.38", "O -0.98 -2.25 0.40", "O 0.98 2.25 -0.40"], "next_state_found": {"method": "HSE06", "higher_by_eV": {"HSE06": 0.25}, "net_spin_μB": 0, "structure": "One Hf lies on a 6-fold site of Al, with 6 O at 1.97 to 2.17 Å. One Hf lies on a 6-fold site of Al, with 6 O at 1.97 to 2.16 Å. Those two atoms are 3.13 Å apart."}}, {"method": "HSE06", "charge": 1, "stable_for_fermi_levels_eV": [4.73, 5.22], "net_spin_μB": 1, "structure": "One Hf lies on a 6-fold site of Al, with 6 O at 2.03 to 2.16 Å. One Hf lies on a 6-fold site of Al, with 6 O at 2.03 to 2.16 Å. Those two atoms are 2.88 Å apart. Its largest moments, in μB, are 0.34 on Hf and 0.34 on Hf.", "energy_eV": {"HSE06": -30369.432}, "of_which_Kumagai_Oba_correction_eV": 0.594, "nearest_atoms": ["Hf 0.00 1.44 0.00", "Hf 0.00 -1.44 0.00", "O 1.99 -1.46 0.38", "O 1.99 1.45 0.37", "O -0.40 3.07 1.18", "O -0.40 -3.07 1.18", "O -0.62 0.00 1.36", "O -2.01 -1.46 -0.70", "O -2.01 1.45 -0.71", "O 0.06 3.02 -1.45", "O 0.07 -3.02 -1.45", "O 0.02 0.00 -1.61"], "next_state_found": {"method": "HSE06", "higher_by_eV": {"HSE06": 0.23}, "net_spin_μB": 1, "structure": "One Hf lies on a 6-fold site of Al, with 6 O at 2.01 to 2.19 Å. One Hf lies on a 6-fold site of Al, with 6 O at 2.01 to 2.19 Å. Those two atoms are 2.95 Å apart. Its largest moments, in μB, are 0.33 on Hf and 0.33 on Hf."}}, {"method": "HSE06", "charge": 0, "stable_for_fermi_levels_eV": [5.22, 5.84], "net_spin_μB": 0, "structure": "One Hf lies on a 6-fold site of Al, with 6 O at 2.01 to 2.21 Å. One Hf lies on a 6-fold site of Al, with 6 O at 2.00 to 2.21 Å. Those two atoms are 2.81 Å apart.", "energy_eV": {"HSE06": -30364.208}, "of_which_Kumagai_Oba_correction_eV": 0, "nearest_atoms": ["Hf 0.00 1.41 0.00", "Hf 0.00 -1.41 0.00", "O 1.97 -1.68 0.27", "O 1.97 1.68 0.26", "O -0.49 3.08 1.13", "O -0.49 -3.08 1.13", "O -0.95 0.00 1.25", "O -0.09 0.00 -1.65", "O 0.00 -3.01 -1.50", "O 0.00 3.01 -1.50", "O -2.07 -1.47 -0.78", "O -2.07 1.48 -0.78"]}, {"method": "HSE06", "charge": -1, "stable_for_fermi_levels_eV": [5.84, 6.01], "net_spin_μB": 1, "structure": "One O lies between the sites, with 2 Al at 1.93 to 1.97 Å, 2 Hf at 2.14 to 2.15 Å and 4 O at 2.30 to 2.51 Å. One Hf lies on a 6-fold site of Al, with 6 O at 2.06 to 2.29 Å. One Hf lies on a 6-fold site of Al, with 6 O at 2.04 to 2.27 Å. A 3-fold site of O is empty, 1.38 Å from the O, 1.68 Å from the Hf and 1.71 Å from the Hf. Its largest moments, in μB, are 0.38 on Hf and 0.29 on Hf.", "energy_eV": {"HSE06": -30358.367}, "of_which_Kumagai_Oba_correction_eV": -0.221, "nearest_atoms": ["O -1.10 0.01 0.20", "Hf 0.44 -1.38 -0.37", "Hf 0.43 1.38 -0.40", "Al 0.73 -0.04 2.23", "Al -2.51 1.33 0.05", "Al -2.51 -1.34 0.06", "O 0.17 3.08 0.69", "O 0.18 -3.12 0.70", "O 2.52 -1.51 -0.22", "O 2.52 1.50 -0.22", "O -1.43 1.63 -1.41", "O -1.42 -1.64 -1.39", "O 0.63 0.00 -2.07", "O 0.70 3.01 -1.95", "O 0.69 -3.03 -1.94", "O -2.28 1.50 1.82", "O -2.27 -1.51 1.81", "O -3.61 -0.01 -0.25"], "next_state_found": {"method": "HSE06", "higher_by_eV": {"HSE06": 0.1}, "net_spin_μB": 1, "structure": "One Hf lies on a 6-fold site of Al, with 6 O at 2.04 to 2.26 Å. One Hf lies on a 6-fold site of Al, with 6 O at 2.04 to 2.25 Å. Those two atoms are 2.69 Å apart. Its largest moments, in μB, are 0.34 on Hf and 0.33 on Hf."}}, {"method": "HSE06", "charge": -2, "stable_for_fermi_levels_eV": [6.01, 6.57], "net_spin_μB": 0, "structure": "One O lies between the sites, with 2 Al at 1.91 to 2.08 Å, 2 Hf at 2.10 to 2.19 Å and 3 O at 2.31 to 2.46 Å. One Hf lies 0.30 Å from a 6-fold site of Al, with 6 O at 2.08 to 2.37 Å. One Hf lies on a 6-fold site of Al, with 6 O at 2.05 to 2.27 Å. A 3-fold site of O is empty, 1.30 Å from the O, 1.65 Å from the Hf and 1.74 Å from the Hf.", "energy_eV": {"HSE06": -30352.355}, "of_which_Kumagai_Oba_correction_eV": -0.06, "nearest_atoms": ["O -1.06 0.08 0.24", "Hf 0.43 -1.42 -0.32", "Hf 0.44 1.36 -0.47", "Al 0.67 -0.24 2.16", "Al -2.50 1.32 0.03", "O 0.13 3.06 0.65", "Al -2.54 -1.36 0.04", "O 2.50 -1.62 -0.27", "O 2.51 1.55 -0.29", "O 0.11 -3.27 0.61", "O 0.60 -0.01 -2.10", "O -1.46 1.59 -1.46", "O -1.45 -1.62 -1.39", "O 0.67 3.01 -2.01", "O 0.65 -3.09 -1.99", "O -2.34 1.49 1.81", "O -2.35 -1.52 1.79", "O -3.61 -0.02 -0.28"], "next_state_found": {"method": "HSE06", "higher_by_eV": {"HSE06": 0.09}, "net_spin_μB": 0, "structure": "One O lies between the sites, with 2 Al at 1.91 Å, 2 Hf at 2.16 to 2.17 Å and 2 O at 2.31 Å. One Hf lies on a 6-fold site of Al, with 6 O at 2.08 to 2.32 Å. One Hf lies on a 6-fold site of Al, with 6 O at 2.08 to 2.32 Å. A 3-fold site of O is empty, 1.40 Å from the O, 1.69 Å from the Hf and 1.68 Å from the Hf."}}, {"method": "HSE06", "charge": -3, "stable_for_fermi_levels_eV": null, "net_spin_μB": 1, "structure": "One O lies between the sites, with 2 Al at 1.91 to 1.95 Å, 2 Hf at 2.14 to 2.16 Å and 2 O at 2.31 to 2.33 Å. One Hf lies 0.32 Å from a 6-fold site of Al, with 6 O at 2.09 to 2.38 Å. One Hf lies on a 6-fold site of Al, with 6 O at 2.08 to 2.36 Å. A 3-fold site of O is empty, 1.38 Å from the O, 1.66 Å from the Hf and 1.68 Å from the Hf. Its largest moments, in μB, are 0.36 on Hf and 0.15 on Al.", "energy_eV": {"HSE06": -30345.61}, "of_which_Kumagai_Oba_correction_eV": 0.463}], "search": {"charges_tried": [-4, -3, -2, -1, 0, 1, 2], "r2SCAN_relaxations_in_the_small_cell": 385, "r2SCAN_relaxations_in_the_main_cell": 33, "HSE06_relaxations": 15}, "host_crystal": {"lattice": "relaxed in r²SCAN", "primitive_cell_Å": ["0.0000 2.9092 0.0000", "-1.3529 0.0000 5.4543", "5.9033 -1.4546 -0.0127"], "atoms_Å": ["Al 0.6674 0.0000 1.6106", "Al 3.8830 1.4546 3.8310", "Al 3.7904 0.0000 0.9883", "Al 0.7599 1.4546 4.4533", "O 1.0732 0.0000 3.3170", "O 3.4771 1.4546 2.1246", "O 1.9574 0.0000 0.3608", "O 2.5929 1.4546 5.0808", "O 4.8216 0.0000 4.1177", "O -0.2713 1.4546 1.3239"], "static_permittivity_in_r2SCAN_xx_yy_zz": [8.1, 8.5, 8.4], "supercells": {"small": {"atoms": 100, "nearest_image_Å": 10.2}, "main": {"atoms": 190, "nearest_image_Å": 12.9, "matrix": [[4, -1, 0], [1, -1, -2], [3, 2, 1]], "k_point": [0.188, 0.353, 0.25]}, "large": {"atoms": 380, "nearest_image_Å": 16.2}}}, "notes_on_the_results": {"notes_with_values_in_HSE06_unless_they_name_another_method": ["Hf_Al–Hf_Al(-1) has more of the host's atoms off their sites than at +2, so its further carriers may be held by the rearranged host as much as by the defect.", "Hf_Al–Hf_Al(-2) has more of the host's atoms off their sites than at +2, so its further carriers may be held by the rearranged host as much as by the defect."]}, "run_times": ["search of many r²SCAN relaxations, four at a time, in the small cell, 9 runs (100 atoms): 676 to 1,638 s each on 16 vCPUs (AMD EPYC).", "r²SCAN relaxation, in the main cell, 34 runs: 33 to 221 s each on 8 vCPUs (AMD EPYC, Intel Xeon).", "HSE06 band edges, in the primitive cell (10 atoms): 11 s on 32 vCPUs (AMD EPYC).", "r²SCAN band edges, in the primitive cell, 2 runs (10 atoms): 6 to 38 s each on 32 vCPUs (AMD EPYC).", "HSE06 relaxation, in the main cell, 16 runs: 5 to 12 s each on one H100.", "r²SCAN relaxation, in the large cell, 6 runs: 4 to 9 s each on one H100.", "PBE0 relaxation, in the main cell, 6 runs: 5 to 8 s each on one H100.", "PBE0 band edges, in the primitive cell (10 atoms): 12 s on 32 vCPUs (AMD EPYC)."]}